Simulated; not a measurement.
{"formula": "SrYAl3O7", "space_group": "Cmm2", "property": "large polarons", "method": {"name": "r²SCAN, by Fröhlich's model and Feynman's solution of it, from the band masses, the Born charges and the vibrations at Γ", "program": "dft", "known_error": "In our tests on six simple semiconductors and halides, the electrons' coupling lay within 20% of the value that follows from measurements in five (listed by Devreese, arXiv:cond-mat/0004497) and was half of it in CuCl (whose measured phonon we took from memory), and holes, edges of d or f bands and compounds of Pb, Bi or Po weren't tested."}, "notes": ["Masses are in electron masses, at the polar phonons' energy from each band edge, and α is the Fröhlich coupling. The model leaves out short-range forces, which can trap a carrier whatever its α.", "Here k is in the reciprocal vectors of the cell that is given.", "The remaining notes are on the crystal's structure and ground state.", "The gap in r²SCAN is typically 20 to 30% too narrow, by our tests."], "structure": {"cell": {"a": 10.906, "b": 11.109, "c": 5.118}, "sites": [["Sr", "4e", 0, 0.1611, 0], ["Y", "4d", 0.3405, 0, 0.0268], ["Al", "4c", 0.25, 0.25, 0.4998], ["Al", "4d", 0.1498, 0, 0.47], ["Al", "4e", 0, 0.3601, 0.5496], ["O", "2a", 0, 0, 0.3583], ["O", "2b", 0, 0.5, 0.7127], ["O", "4d", 0.1628, 0, 0.8054], ["O", "4e", 0, 0.3746, 0.2106], ["O", "8f", 0.1257, 0.2897, 0.6952], ["O", "8f", 0.2203, 0.122, 0.3034]], "relaxed_in": "r²SCAN", "starting_structure": "a calculated one from the Materials Project"}, "values": {"electron_frohlich_coupling": 2.52, "electron_polaron_binding_meV": 153, "electron_polaron_mass_m_e": 0.81, "hole_frohlich_coupling": 9.55, "hole_polaron_binding_meV": null, "hole_polaron_mass_m_e": null, "mean_longitudinal_polar_phonon_meV": 59}, "ground_state": {"method": "r²SCAN", "program": "dft", "energy_above_hull_meV_per_atom": 18, "magnetic_order": "none"}, "notes_on_the_results": {"notes": ["ε∞ is 3.05 and ε₀ is 10.3, and 1/ε∞ − 1/ε₀, as a mean over directions, is 0.230. The longitudinal polar modes that screen most lie between 24 and 112 meV. One mean stands for them only roughly.", "Electrons, at Γ: the conductivity mass is 0.48, and α uses ⟨√m⟩² = 0.48. Summed over the polar modes, α is 2.52, and with a mean phonon of 59 meV the length √(ħ/2mω) is 11.7 Å. The polaron is bound by 153 meV, and its mass is 0.81.", "Holes, at a point near k = (0.32, 0, 0.5): the conductivity mass is 5.9, and α uses ⟨√m⟩² = 6.7. Summed over the polar modes, α is 9.55, and with a mean phonon of 59 meV the length √(ħ/2mω) is 3.1 Å. The polaron is bound by 736 meV, and its mass is 860. With the band's anisotropy, the coupling adds to the polaron's mass, to first order, as α = 12.46 would in a round band. By direction and band, the masses run from about 2.8 to 52 or more, so one mass stands for them only roughly. The polaron's binding and mass count as no value, since so strongly coupled a carrier may well trap itself and hop, which a large polaron's model doesn't describe.", "Each band within 0.12 eV of an edge is calculated out to 0.4 Å⁻¹ from it, and interpolated smoothly between the calculated directions. The conductivity mass is from the carriers' mean squared speed in those bands, by Boltzmann's weights. Their kT is set to two fifths of the phonons' energy, so that a parabolic band's current would be carried at that energy.", "For the coupling and the range of masses, a band is taken as a parabola in each direction, which understates α and the polaron's mass where it flattens further out. Where it doesn't reach the phonons' energy, the parabola is fitted where it comes nearest to that, and is rough. In the coupling, a split-off band counts by its Boltzmann factor at 300 K, or is left out if it's over 0.04 eV away and flat in some direction. A polaron's mass is the conductivity mass times the factor that Feynman's whole solution gives for the ellipsoid that best fits its band."]}, "run_times": {"this_property": ["r²SCAN DFPT Γ-point phonons, permittivity and Born charges with their ground state (24 atoms, 32 k-points, further k-points of its own for the field's response): 40 s on 16 vCPUs (AMD EPYC).", "r²SCAN single point with band energies, 2 runs (24 atoms, 32 k-points): 14 s (bands at 56 k-points) and 18 s (bands at 98 k-points) on 16 vCPUs (AMD EPYC).", "Together these used 19 vCPU-minutes."]}}